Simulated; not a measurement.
{"material": "Eu on 4H-SiC(0001)", "family": "contacts to silicon carbide", "design": {"semiconductor": "4H-SiC", "face": "(0001)", "contact": "Eu"}, "name": "Eu on 4H-SiC(0001)", "semiconductor": "4H-SiC", "semiconductor_face": "(0001)", "contact": "Eu", "contact_structure": "bcc", "contact_space_group": "Im-3m", "spin": "collinear, started from parallel moments", "terminating_element": null, "segregated_element": null, "method": "Periodic cells of alternating semiconductor and contact, each with two interfaces and its own orientation of the contact, which takes the strain. The learned potential PET-MAD chose each cell's endings and arrangement. Our DFT code then relaxed all but the semiconductor's middle in r²SCAN (PAW, 480 eV). A barrier joins r²SCAN's Fermi level to the bulk's HSE06 band edges through the electrostatic potential in that middle, with spin–orbit coupling in the valence edge. It is the named face's, and the interface energy is the mean of that face's and the opposite one's. The interface energy is against the bulk semiconductor and the strained contact, whose strain energy is r²SCAN's, at the chemical potentials given, which are in the middle of any range that is left free, and against the pure element for any added atoms. What any stress in that crystal adds to their difference is taken out. The comparison with measurements doesn't test that strain energy. The interface energy with no reservoir has each cell at the potentials that favour it least, of those that the two crystals allow. A relaxation has settled once its forces are under 0.12 eV/Å and the next step promises under 0.03 eV, or once they are under 0.35 eV/Å and two steps have gained under 0.03 eV.", "check_against_measurements": {"summary": "This method failed its comparison with measurements on such contacts. Against 8 published barriers of cleanly laid or reacted contacts on bare 6H-SiC, it was 0.39 eV off (root mean square), and 0.18 eV too high on average. Seven more, on oxygen-covered 3C-SiC, were 0.71 eV too low. Over all 15, the difference between two contacts was 0.51 eV off, which is worse than the 0.41 eV of predicting none, and had the right sign in only 12 of 23 pairs that differ by 0.2 eV or more. Most compounds, and interface energies, are unchecked. The calculated gaps are 0.11 to 0.14 eV under the measured ones in Hara's thesis (Kyoto University). So these values are this method's, and aren't known to be a real contact's.", "properties": {}}, "notes": ["with one cell, the barrier is that of the arrangement found, and another search could give a different one", "on this polar face the barrier is rough, as the potential's slope in the semiconductor's middle is followed in a straight line to the face", "every interface is clean and at 0 K; the search lets the outer 3 to 4 Å of each crystal mix, which for a reactive metal can take up most or all of the contact, as that may be only 11 Å thick", "the search is short and can miss the lowest arrangement, and the barriers have no image lowering or band bending", "the k-mesh is shifted to leave out the zone's centre, so states at a band's very edge aren't sampled; a negative barrier means that the Fermi level lies in the band, and its size is rough", "VASP supplied the band edges' small steps from the k-mesh to the true extrema, and the spin–orbit shift", "the learned potential was given Sr in place of Eu", "the search could add or remove outer atoms, so the element that meets the contact needn't be the one that usually ends this face"], "electron_barrier_eV": 0.86, "hole_barrier_eV": 2.27, "hse06_band_gap_eV": 3.14, "interface_energy_J_per_m2": 0.99, "interface_energy_with_no_reservoir_J_per_m2": 0.99, "values_are": "means over the cells", "cells_without_a_result": 0, "barrier_standard_error_eV": 0.27, "barrier_standard_error_is": "from the 0.27 eV by which such a contact's cells usually scatter", "chemical_potentials_against_the_elements_eV": {"Si": -0.36, "C": -0.36, "Eu": 0.0}, "cells": [{"contact_face": "(110)", "contact_strains_percent": [-2.2, -4.2], "area_angstrom2": 65.5, "formula": "C72Eu25Si72", "electron_barrier_eV": 0.86, "hole_barrier_eV": 2.27, "interface_energy_J_per_m2": 0.99, "rough_electron_barrier_at_the_opposite_face_eV": 2.31, "k_mesh": [4, 4, 1], "largest_force_eV_per_angstrom": 0.096, "relaxation_settled": true, "thickest_mixed_layer_angstrom": 0.0, "contact_atoms": 25, "contact_atoms_over_3.6_angstrom_from_the_semiconductors": 15, "structure_from_the_learned_potential": {"lattice_angstrom": [[-6.152, 0.0, 0.0], [3.076, -10.655, 0.0], [1.519, 2.802, 39.788]], "species": ["Eu", "Eu", "Eu", "Eu", "Eu", "C", "C", "C", "C", "C", "C", "C", "C", "Si", "Si", "Si", "Si", "Si", "Si", "Si", "Si", "C", "C", "C", "C", "C", "C", "C", "C", "Si", "Si", "Si", "Si", "Si", "Si", "Si", "Si", "C", "C", "C", "C", "C", "C", "C", "C", "Si", "Si", "Si", "Si", "Si", "Si", "Si", "Si", "C", "C", "C", "C", "C", "C", "C", "C", "Si", "Si", "Si", "Si", "Si", "Si", "Si", "Si", "C", "C", "C", "C", "C", "C", "C", "C", "Si", "Si", "Si", "Si", "Si", "Si", "Si", "Si", "C", "C", "C", "C", "C", "C", "C", "C", "Si", "Si", "Si", "Si", "Si", "Si", "Si", "Si", "C", "C", "C", "C", "C", "C", "C", "C", "Si", "Si", "Si", "Si", "Si", "Si", "Si", "Si", "C", "C", "C", "C", "C", "C", "C", "C", "Si", "Si", "Si", "Si", "Si", "Si", "Si", "Si", "Si", "C", "C", "C", "C", "C", "C", "C", "C", "Si", "Si", "Si", "Si", "Si", "Si", "Si", "Eu", "Eu", "Eu", "Eu", "Eu", "Eu", "Eu", "Eu", "Eu", "Eu", "Eu", "Eu", "Eu", "Eu", "Eu", "Eu", "Eu", "Eu", "Eu", "Eu"], "cartesian_positions_angstrom": [[-3.054, -4.499, -12.618], [-3.073, -0.88, -12.572], [-3.074, -8.923, -12.559], [0.003, -2.268, -12.445], [0.006, -7.003, -12.336], [-1.571, -2.666, -10.465], [-4.589, -2.665, -10.462], [-0.004, -0.01, -10.46], [-1.551, -7.995, -10.425], [1.544, -7.996, -10.423], [-0.006, -5.334, -10.415], [-0.004, -10.641, -10.306], [-3.081, -5.326, -10.298], [-0.004, -8.88, -9.821], [-0.004, -3.582, -9.834], [-4.622, -0.88, -9.814], [-1.537, -0.88, -9.814], [-1.558, -6.22, -9.808], [1.55, -6.22, -9.807], [-3.08, -3.536, -9.776], [-3.079, -8.876, -9.763], [-0.002, -3.549, -7.892], [-1.531, -0.895, -7.87], [-4.623, -0.896, -7.87], [-0.002, -8.872, -7.864], [-1.533, -6.223, -7.858], [1.529, -6.222, -7.858], [-3.078, -8.886, -7.855], [-3.077, -3.543, -7.855], [-4.617, -4.444, -7.263], [-1.536, -4.444, -7.263], [1.53, -9.772, -7.258], [-1.532, -9.772, -7.258], [-3.077, -1.771, -7.258], [-0.001, -1.781, -7.26], [-3.077, -7.1, -7.254], [-0.001, -7.107, -7.25], [1.537, -9.77, -5.346], [-0.0, -7.105, -5.338], [-1.536, -4.439, -5.35], [-1.538, -9.77, -5.346], [-3.076, -7.104, -5.344], [-4.616, -4.439, -5.35], [-0.0, -1.779, -5.348], [-3.076, -1.773, -5.347], [-3.076, -8.881, -4.737], [1.537, -6.216, -4.736], [-0.0, -3.553, -4.736], [-0.0, -8.881, -4.735], [-1.538, -6.216, -4.736], [-3.076, -3.551, -4.739], [-4.614, -0.89, -4.736], [-1.538, -0.89, -4.736], [-3.076, -8.879, -2.836], [1.538, -6.215, -2.836], [0.0, -3.552, -2.836], [0.0, -8.879, -2.836], [-1.538, -6.215, -2.836], [-3.076, -3.552, -2.836], [-4.614, -0.888, -2.836], [-1.538, -0.888, -2.836], [-1.538, -7.991, -2.205], [-3.076, -5.327, -2.205], [-4.614, -2.664, -2.205], [1.538, -7.991, -2.205], [0.0, -5.327, -2.205], [-1.538, -2.664, -2.205], [-3.076, 0.0, -2.205], [0.0, 0.0, -2.205], [-1.538, -7.991, -0.312], [-3.076, -5.327, -0.312], [-4.614, -2.664, -0.312], [1.538, -7.991, -0.312], [0.0, -5.327, -0.312], [-1.538, -2.664, -0.312], [-3.076, 0.0, -0.312], [0.0, 0.0, -0.312], [-3.076, -8.879, 0.312], [1.538, -6.215, 0.312], [0.0, -3.552, 0.312], [0.0, -8.879, 0.312], [-1.538, -6.215, 0.312], [-3.076, -3.552, 0.312], [-4.614, -0.888, 0.312], [-1.538, -0.888, 0.312], [-3.076, -8.879, 2.199], [1.538, -6.215, 2.199], [0.0, -3.552, 2.199], [0.0, -8.879, 2.199], [-1.538, -6.215, 2.199], [-3.076, -3.552, 2.199], [-4.614, -0.888, 2.199], [-1.538, -0.888, 2.199], [1.538, -9.767, 2.83], [0.0, -7.103, 2.83], [-1.538, -4.44, 2.83], [-1.538, -9.767, 2.83], [-3.076, -7.103, 2.83], [-4.614, -4.44, 2.83], [0.0, -1.776, 2.83], [-3.076, -1.776, 2.83], [1.538, -9.77, 4.725], [-0.005, -7.102, 4.742], [-1.538, -4.44, 4.745], [-1.537, -9.767, 4.732], [-3.072, -7.102, 4.742], [-4.613, -4.435, 4.733], [0.001, -1.771, 4.73], [-3.076, -1.771, 4.73], [-3.082, -8.888, 5.339], [1.537, -6.216, 5.331], [0.001, -3.538, 5.344], [0.006, -8.888, 5.339], [-1.538, -6.212, 5.356], [-3.076, -3.538, 5.345], [-4.613, -0.888, 5.356], [-1.538, -0.889, 5.355], [-3.092, -8.889, 7.23], [0.019, -8.89, 7.23], [1.539, -6.226, 7.225], [0.002, -3.528, 7.24], [-3.076, -3.528, 7.241], [-4.612, -0.887, 7.252], [-1.536, -0.885, 7.253], [-1.538, -6.212, 7.346], [-1.537, -8.082, 7.81], [0.066, -5.276, 7.826], [-3.142, -5.276, 7.826], [-6.148, -0.006, 7.883], [-3.076, -0.007, 7.883], [-4.613, -2.652, 7.896], [-1.537, -2.646, 7.898], [1.539, -8.001, 7.897], [-1.536, -6.22, 9.585], [-1.54, -8.016, 9.718], [-0.023, -10.641, 9.779], [-3.055, -10.64, 9.779], [0.028, -5.32, 9.752], [-3.102, -5.321, 9.752], [-4.615, -2.714, 9.798], [-1.539, -2.637, 9.806], [1.534, -7.998, 9.809], [-1.538, -0.817, 10.413], [-4.614, -0.939, 10.418], [-0.026, -8.875, 10.47], [-3.056, -8.873, 10.472], [-0.028, -3.552, 10.483], [-3.049, -3.554, 10.486], [1.538, -6.236, 10.503], [-1.563, -6.176, 12.624], [-1.552, -2.087, 13.191], [1.52, -8.284, 13.203], [-1.561, -10.338, 13.237], [-4.628, -4.047, 13.288], [-4.62, -1.922, 16.77], [-1.544, -4.099, 16.635], [1.536, -6.19, 16.728], [-1.543, -8.285, 16.662], [1.531, -10.461, 16.727], [-4.625, -4.063, 20.242], [-1.549, -6.197, 20.124], [1.526, -8.304, 20.17], [-1.549, -10.457, 20.193], [-1.55, -1.938, 20.122], [1.525, -6.205, 23.713], [-1.55, -8.325, 23.593], [1.527, -10.451, 23.526], [-4.622, -1.915, 23.744], [-1.548, -4.059, 23.535]]}, "structure_relaxed_in_r2scan": {"lattice_angstrom": [[-6.152, 0.0, 0.0], [3.076, -10.655, 0.0], [1.514, 2.84, 38.651]], "species": ["Eu", "Eu", "Eu", "Eu", "Eu", "C", "C", "C", "C", "C", "C", "C", "C", "Si", "Si", "Si", "Si", "Si", "Si", "Si", "Si", "C", "C", "C", "C", "C", "C", "C", "C", "Si", "Si", "Si", "Si", "Si", "Si", "Si", "Si", "C", "C", "C", "C", "C", "C", "C", "C", "Si", "Si", "Si", "Si", "Si", "Si", "Si", "Si", "C", "C", "C", "C", "C", "C", "C", "C", "Si", "Si", "Si", "Si", "Si", "Si", "Si", "Si", "C", "C", "C", "C", "C", "C", "C", "C", "Si", "Si", "Si", "Si", "Si", "Si", "Si", "Si", "C", "C", "C", "C", "C", "C", "C", "C", "Si", "Si", "Si", "Si", "Si", "Si", "Si", "Si", "C", "C", "C", "C", "C", "C", "C", "C", "Si", "Si", "Si", "Si", "Si", "Si", "Si", "Si", "C", "C", "C", "C", "C", "C", "C", "C", "Si", "Si", "Si", "Si", "Si", "Si", "Si", "Si", "Si", "C", "C", "C", "C", "C", "C", "C", "C", "Si", "Si", "Si", "Si", "Si", "Si", "Si", "Eu", "Eu", "Eu", "Eu", "Eu", "Eu", "Eu", "Eu", "Eu", "Eu", "Eu", "Eu", "Eu", "Eu", "Eu", "Eu", "Eu", "Eu", "Eu", "Eu"], "cartesian_positions_angstrom": [[-3.0, -4.542, -12.532], [-3.07, -1.128, -12.38], [-3.068, -8.95, -12.485], [0.009, -2.079, -12.273], [0.012, -7.059, -12.188], [-1.572, -2.657, -10.466], [-4.582, -2.655, -10.459], [-0.001, 0.001, -10.453], [-1.559, -7.989, -10.436], [1.558, -7.99, -10.434], [-0.006, -5.337, -10.433], [-0.001, -10.631, -10.332], [-3.08, -5.306, -10.299], [-0.001, -8.884, -9.799], [-0.002, -3.595, -9.822], [-4.621, -0.858, -9.776], [-1.532, -0.859, -9.777], [-1.568, -6.21, -9.782], [1.562, -6.208, -9.782], [-3.079, -3.527, -9.744], [-3.077, -8.873, -9.734], [-0.001, -3.545, -7.905], [-1.534, -0.891, -7.872], [-4.619, -0.891, -7.871], [-0.001, -8.868, -7.877], [-1.532, -6.219, -7.868], [1.528, -6.218, -7.869], [-3.077, -8.881, -7.858], [-3.076, -3.538, -7.857], [-4.618, -4.441, -7.259], [-1.536, -4.441, -7.258], [1.529, -9.766, -7.251], [-1.531, -9.766, -7.251], [-3.077, -1.771, -7.244], [-0.001, -1.78, -7.254], [-3.078, -7.096, -7.25], [-0.002, -7.104, -7.244], [1.537, -9.769, -5.35], [-0.001, -7.107, -5.342], [-1.536, -4.44, -5.352], [-1.538, -9.769, -5.349], [-3.077, -7.105, -5.348], [-4.617, -4.44, -5.353], [-0.0, -1.779, -5.35], [-3.076, -1.772, -5.344], [-3.077, -8.88, -4.732], [1.536, -6.216, -4.731], [-0.0, -3.552, -4.731], [-0.001, -8.88, -4.73], [-1.537, -6.216, -4.731], [-3.076, -3.551, -4.735], [-4.616, -0.888, -4.73], [-1.537, -0.888, -4.73], [-3.076, -8.879, -2.836], [1.538, -6.215, -2.836], [0.0, -3.552, -2.836], [0.0, -8.879, -2.836], [-1.538, -6.215, -2.836], [-3.076, -3.552, -2.836], [-4.614, -0.888, -2.836], [-1.538, -0.888, -2.836], [-1.538, -7.991, -2.205], [-3.076, -5.327, -2.205], [-4.614, -2.664, -2.205], [1.538, -7.991, -2.205], [0.0, -5.327, -2.205], [-1.538, -2.664, -2.205], [-3.076, 0.0, -2.205], [0.0, 0.0, -2.205], [-1.538, -7.991, -0.312], [-3.076, -5.327, -0.312], [-4.614, -2.664, -0.312], [1.538, -7.991, -0.312], [0.0, -5.327, -0.312], [-1.538, -2.664, -0.312], [-3.076, 0.0, -0.312], [0.0, 0.0, -0.312], [-3.076, -8.879, 0.312], [1.538, -6.215, 0.312], [0.0, -3.552, 0.312], [0.0, -8.879, 0.312], [-1.538, -6.215, 0.312], [-3.076, -3.552, 0.312], [-4.614, -0.888, 0.312], [-1.538, -0.888, 0.312], [-3.076, -8.879, 2.199], [1.538, -6.215, 2.199], [0.0, -3.552, 2.199], [0.0, -8.879, 2.199], [-1.538, -6.215, 2.199], [-3.076, -3.552, 2.199], [-4.614, -0.888, 2.199], [-1.538, -0.888, 2.199], [1.538, -9.767, 2.83], [0.0, -7.103, 2.83], [-1.538, -4.44, 2.83], [-1.538, -9.767, 2.83], [-3.076, -7.103, 2.83], [-4.614, -4.44, 2.83], [0.0, -1.776, 2.83], [-3.076, -1.776, 2.83], [1.538, -9.773, 4.725], [-0.002, -7.103, 4.737], [-1.538, -4.44, 4.74], [-1.538, -9.768, 4.731], [-3.073, -7.102, 4.737], [-4.614, -4.436, 4.735], [-0.001, -1.772, 4.731], [-3.075, -1.772, 4.731], [-3.082, -8.887, 5.345], [1.538, -6.214, 5.339], [-0.002, -3.538, 5.353], [0.006, -8.887, 5.345], [-1.538, -6.211, 5.352], [-3.074, -3.538, 5.352], [-4.614, -0.888, 5.361], [-1.538, -0.888, 5.369], [-3.092, -8.888, 7.232], [0.015, -8.888, 7.232], [1.538, -6.226, 7.229], [-0.005, -3.527, 7.245], [-3.071, -3.527, 7.245], [-4.614, -0.885, 7.252], [-1.538, -0.882, 7.27], [-1.538, -6.212, 7.317], [-1.539, -8.075, 7.825], [0.063, -5.276, 7.838], [-3.14, -5.276, 7.838], [-6.144, -0.001, 7.907], [-3.083, -0.001, 7.907], [-4.614, -2.655, 7.896], [-1.538, -2.64, 7.936], [1.537, -8.001, 7.912], [-1.538, -6.211, 9.585], [-1.54, -8.001, 9.722], [-0.032, -10.63, 9.795], [-3.042, -10.63, 9.796], [0.021, -5.314, 9.754], [-3.099, -5.315, 9.753], [-4.614, -2.715, 9.773], [-1.539, -2.62, 9.849], [1.536, -7.994, 9.812], [-1.537, -0.773, 10.469], [-4.612, -0.971, 10.466], [-0.027, -8.857, 10.501], [-3.054, -8.856, 10.501], [-0.012, -3.55, 10.509], [-3.065, -3.552, 10.508], [1.537, -6.231, 10.518], [-1.549, -6.232, 12.397], [-1.545, -2.285, 12.932], [1.53, -8.176, 13.133], [-1.554, -10.236, 13.071], [-4.62, -4.074, 13.242], [-4.624, -2.041, 16.616], [-1.547, -4.203, 16.077], [1.532, -6.165, 16.588], [-1.545, -8.331, 16.37], [1.551, -10.51, 16.272], [-4.614, -4.01, 20.071], [-1.548, -6.141, 19.545], [1.526, -8.39, 19.724], [-1.543, -10.576, 19.842], [-1.54, -1.999, 19.401], [1.531, -6.267, 23.088], [-1.54, -8.314, 22.844], [1.546, -10.591, 22.729], [-4.603, -1.952, 23.32], [-1.546, -4.071, 22.786]]}}], "notes_on_the_results": {"notes": ["a thin film of so reactive a metal may not keep the strain whose energy is taken out of the interface energy, and that strain energy is worth about 0.03 J/m², or 3% of the interface energy", "the learned potential has this contact's own cell up to 8% from r²SCAN's, so its choice of cells is less sure", "the learned potential has no spin; in r²SCAN the moments were started parallel, and some may have turned over; no other start was tried, though another order may lie lower, and the real crystal may be antiferromagnetic or nonmagnetic"]}, "run_times": ["structure search with the learned potential PET-MAD (169 atoms): 894 s on 16 vCPUs (AMD EPYC).", "r²SCAN relaxation in our DFT code (169 atoms): 1,832 s on 16 vCPUs (Intel Xeon).", "r²SCAN single point in our DFT code (169 atoms): 5,762 s on 16 vCPUs (Intel Xeon).", "r²SCAN relaxation of the bulk contact, strained and unstrained, in our DFT code (1 atoms): 24 s on 4 vCPUs (AMD EPYC)."]}